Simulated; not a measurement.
{"formula": "Cs2Sr2(CO3)3", "space_group": "I2_13", "property": "band gap", "method": {"name": "HSE06, without phonons or spin–orbit coupling, but for the values that name the coupling", "program": "dft"}, "notes": ["HSE06's band edges were sought on its k-mesh, at points where the ground state's bands lie at or near their edges, and where its own levels pointed to a narrower gap. So a place that symmetry doesn't fix is usually taken from those bands, and is only rough.", "Coordinates of k are in the reciprocal axes of the conventional cell."], "values": {"band_gap_eV": 6.49, "gap_type": "direct", "valence_top_at": "near k = (0.94, 0.03, 0.01)", "conduction_bottom_at": "near k = (0.94, 0.03, 0.01)", "least_direct_gap_eV": 6.49, "band_gap_with_spin_orbit_eV": 6.49}, "structure": {"cell": {"a": 10.058}, "sites": [["Cs", "8a", 0.305, 0.305, 0.305], ["Sr", "8a", 0.0468, 0.0468, 0.0468], ["C", "12b", 0.3448, 0, 0.25], ["O", "12b", 0.4732, 0, 0.25], ["O", "24c", -0.0037, 0.3612, 0.2818]], "relaxed_in": "r²SCAN", "starting_structure": "a calculated one from the Materials Project"}, "ground_state": {"method": "r²SCAN", "program": "dft", "energy_above_hull_meV_per_atom": 2, "band_gap_eV": 5.27, "magnetic_order": "none"}, "notes_on_the_results": {"notes": ["Spin–orbit coupling doesn't change the gap in r²SCAN on this structure, and so is taken not to change HSE06's."], "on_the_method": {"known_error": "In our tests on 19 crystals other than halides to which it gave over 6 eV, HSE06 missed the measured gap, mostly an edge of absorption, by 0.65 eV on average, and was usually too narrow."}}, "run_times": {"this_property": ["HSE06 single point with band energies (32 atoms, 3×3×3 k-mesh, bands at 5 k-points): 87 s on 16 vCPUs (AMD EPYC).", "r²SCAN+SOC single point with band energies (32 atoms, 3×3×3 k-mesh, with a search for the band edges over many further k-points): 60 s on 16 vCPUs (AMD EPYC).", "Together these used 39 vCPU-minutes.", "Of these, the runs added for a study of the band edges with spin–orbit coupling (methods run: r²SCAN+SOC) used 16 vCPU-minutes.", "A calculation may also rest on runs that weren't added for it."]}}